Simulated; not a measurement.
{"property": "capture of carriers at a defect's level", "host": "bulk hexagonal BN", "formula": "BN", "space_group": "P6_3/mmc", "defect": "N on a site of B", "symbol": "N_B", "level": "(+1/0)", "series": ["Capture at the levels of N_B in bulk hexagonal BN", "Capture at the (+1/0) level of N_B in bulk hexagonal BN, alone and with a neighbouring defect", "Capture at the (+1/0) level of defects on a site of B in bulk hexagonal BN", "Capture at the (+1/0) level of N on a cation's site, in several hosts"], "method": "Every value is calculated by DFT, and not measured, in our plane-wave PAW DFT code. Each is under its method's name: the screened hybrid HSE06; DD-r²SCAN, which is r²SCAN with a share of 1/ε∞ = 0.262 of unscreened exact exchange; the middle-range hybrid HISS; or plain r²SCAN, whose gap is too narrow. The cell has 168 sites, on the measured lattice (Wyckoff, Crystal Structures, volume 1, 1963), with one mean-value k-point and smooth cutoffs centred on 480 eV (HSE06 and HISS) and 510 eV (DD-r²SCAN and r²SCAN). Each charge's start came from a search of many sites, shapes and spins in r²SCAN and HSE06, on an earlier build. HSE06 relaxed those starts. To find two states that a downhill path joins, one charge's structure is then given the other charge and relaxed. Each method relaxed both states at those spins, and followed each along the line through the minima, with closed shells kept unpolarised. Lower electronic states were searched for at both minima's structures, and not at the other points. The points take a looser SCF tolerance than the default, which moved a test's energy by under 0.2 meV. Where the carrier leaves its orbital on the defect, the difference of the two curves is extended as a straight line. Levels have Kumagai and Oba's correction (Phys. Rev. B 89, 195205), and count from that method's own band edges. The ions beyond the cell are added, as a second vibration that a point charge displaces, to the relaxation energies, Huang–Rhys factors, light, barriers and cross-sections. Cross-sections follow Alkauskas, Yan and Van de Walle (Phys. Rev. B 90, 075202), on each method's anharmonic curves. All take HSE06's electron–phonon coupling with the bands within 26 meV of the edge, uncorrected for the cell's charge, and a point charge's Sommerfeld factor at HSE06's harmonic mean mass. That analysis is by our own code. There is no spin–orbit coupling, dispersion term, vibrational entropy or narrowing of the gap by vibrations.", "lab_check": {"result": "This kind missed most of the marks that were set before it was compared with measurements. Only its levels passed. The figures are HSE06's, mostly for Si, Ge and GaN, and no gate oxide or silicon nitride was checked.", "levels": "Passed in HSE06 and DD-r²SCAN, and missed in the other two. 55 of 57 were found, and missed by 0.13 eV on average (10% of the gap), and by up to 0.67. DD-r²SCAN's missed by 0.13, HISS's by 0.18 and r²SCAN's by 0.28. Differences within a host missed by 0.14 eV, which is 90% of their mean size, though those over 0.2 eV had the right sign in 93% of pairs. The only three in oxides (Ga₂O₃ and ZnO) were all about 0.4 eV too shallow (34 to 71% of their depth). HSE06's gaps of GaN and AlN are 8% too narrow, and the other hybrids' 5 to 16% too wide. Oxides' gaps may be further off.", "relaxation_energies": "Missed. 20 were too large by 0.17 eV on average (53% of the measured mean), as an offset and not a factor, and the other hybrids' were larger still. In GaN about 0.07 eV of that comes from how the measured ones are defined. Changes within a host were good to 28%, and those over 0.1 eV had the right sign in 96% of pairs. Ten phonon energies were 37% too low, largely as they leave out the ions beyond the cell.", "light": "Missed. All 16 energies were too low, by 0.45 eV on average (17%; DD-r²SCAN's missed by 12% and HISS's by 11%) and by up to 1.3 in ZnO, though changes over 0.2 eV within a host all had the right sign. Ten widths in GaN were within 11% on average, but their order was unreliable.", "cross_sections": "Missed badly. 30 of 44 got a value. The 16 that release under three times their relaxation energy were off by a median factor of 10, and by up to 10⁵. The other 14 were off by a median factor of about 6,000, and by up to 10¹⁰ or more, nearly all too low, as were all 7 at attractive centres.", "barriers": "Missed. The cross-sections' own had a value for only 11, which missed by 0.02 eV on average, or as much as their size. Of the 16 classical barriers on the curves, 8 were under 0.1 eV, and the rest were 0.12 to 2.3 eV. So a high barrier or a small cross-section here doesn't show that the real capture is slow."}, "known_error": "A random sample, of 69 levels of 25 defects, was repeated in HSE06 in a cell about twice as large, at one k-point. In gaps over 2 eV the levels moved by 0.3% of the gap on average, the relaxation energies by 1.5% of their mean and the barriers by 5% of theirs. In narrower gaps those were 1.3%, 7% and 27%, the last mostly in a few cases. Cross-sections typically moved under twofold, but at worst by over 10⁵ (in Ge). By the later, fuller set of those repeats, about one in nine distances between the minima, and one in seven Huang–Rhys factors, moved by 10% or more. Searching 26 crossings in all coordinates changed their barriers by about 20% of their mean, and lowered 5 by over 0.1 eV. In a small cell, VASP's HSE06 repeated 172 sums of the two relaxation energies to 0.3% of their mean in the wider gaps, and to 0.5% in the narrower. In one more it ended in another electronic state, and was 55% higher. A barrier that rests on an extended curve is rough. Searching 61 defects again, with three times the random moves, found a lower state at 7 of their 183 stable charges (4%).", "definitions": "Q is the mass-weighted distance along the straight line from the higher charge's minimum (x = 0) to the lower's (x = 1). A charge's relaxation energy is its energy at the other's structure above its own minimum. Its phonon energy is from the cell's curvature along Q about that minimum, and its Huang–Rhys factor counts the phonons in its relaxation. A barrier on the curves is the least classical energy at which the two states meet, with the carrier at its band's edge. Tunnelling or a crossing off the line can make a real activation energy far lower, and a repulsive centre's field adds to it. Marcus's is (released − λ)²/4λ, for the mean relaxation energy λ, where the two are within twofold. A capture is inverted if it releases more than the final charge's relaxation energy. Light's energies are vertical ones, between the level and that band's edge. They're given where they lie in the gap and both charges keep the carrier on the defect, and don't show that it glows. A width is at half height, for a Gaussian. It takes one vibration along the line for all those in the cell, and so is narrower than they would give wherever soft and stiff ones both take part. A cross-section is for direct capture by many phonons alone, into one final structure, and is the coefficient over √(3kT/m), with the density-of-states mass. It leaves out capture through excited or hydrogen-like states, other vibrations, Auger capture and light, so a real one can be far larger. The carrier is taken to be in its band, though many oxides trap holes by themselves. A host's atom between the sites, with an empty site beside it, has sometimes just swung aside by about 1 Å, with its bonds whole. A small v is a vacancy.", "band_gap_eV": {"HSE06": 5.54, "DD-r²SCAN": 6.74, "HISS": 6.26, "r²SCAN": 4.79}, "level_above_valence_band_eV": {"HSE06": 1.99, "DD-r²SCAN": 2.6, "HISS": 2.43, "r²SCAN": 1.46}, "distance_between_the_minima_u½Å": {"HSE06": 1.79, "DD-r²SCAN": 1.81, "HISS": 1.71, "r²SCAN": 1.94}, "longest_move_of_an_atom_Å": {"HSE06": 0.41, "DD-r²SCAN": 0.41, "HISS": 0.39, "r²SCAN": 0.43}, "part_of_each_relaxation_energy_from_ions_beyond_the_cell_eV": 0.12, "states": [{"charge": 1, "net_spin_μB": 1, "structure_in_HSE06": "One N lies on a 3-fold site of B, with 3 N at 1.38 Å.", "relaxation_energy_eV": {"HSE06": 1.02, "DD-r²SCAN": 1.11, "HISS": 1.1, "r²SCAN": 0.96}, "phonon_energy_meV": {"HSE06": 32, "DD-r²SCAN": 33, "HISS": 38, "r²SCAN": 26}, "Huang_Rhys_factor": {"HSE06": 29.0, "DD-r²SCAN": 30.0, "HISS": 26.0, "r²SCAN": 33.0}}, {"charge": 0, "net_spin_μB": 0, "structure_in_HSE06": "One N lies 0.41 Å from a 3-fold site of B, with 3 N at 1.46 Å.", "relaxation_energy_eV": {"HSE06": 0.88, "DD-r²SCAN": 0.95, "HISS": 0.87, "r²SCAN": 0.94}, "phonon_energy_meV": {"HSE06": 70, "DD-r²SCAN": 72, "HISS": 72, "r²SCAN": 68}, "Huang_Rhys_factor": {"HSE06": 12.0, "DD-r²SCAN": 12.0, "HISS": 11.0, "r²SCAN": 13.0}}], "electron_capture": {"reaction": "N_B(+1) + e⁻ → N_B(0)", "centre": "attractive", "energy_released_eV": {"HSE06": 3.56, "DD-r²SCAN": 4.13, "HISS": 3.82, "r²SCAN": 3.33}, "barrier_on_the_curves_eV": {"HSE06": "not found, as the level stops moving", "DD-r²SCAN": "not found, as the level stops moving", "HISS": "not found, as the level stops moving", "r²SCAN": "not found, as the level stops moving"}, "Marcus's_barrier_eV": {"HSE06": 1.79, "DD-r²SCAN": 2.34, "HISS": 2.03, "r²SCAN": 1.48}, "emitted_light_eV": {"HSE06": 2.68, "DD-r²SCAN": 3.18, "HISS": 2.95, "r²SCAN": 2.39}, "absorbed_light_that_frees_the_carrier_eV": {"HSE06": 4.58, "DD-r²SCAN": 5.24, "HISS": 4.93, "r²SCAN": 4.29}, "no_cross_section": "The curves give none."}, "hole_capture": {"reaction": "N_B(0) + h⁺ → N_B(+1)", "centre": "neutral", "energy_released_eV": {"HSE06": 1.99, "DD-r²SCAN": 2.6, "HISS": 2.43, "r²SCAN": 1.46}, "barrier_rests_on_an_extended_curve_in": "r²SCAN", "barrier_on_the_curves_eV": {"r²SCAN": 0.09}, "Marcus's_barrier_eV": {"HSE06": 0.28, "DD-r²SCAN": 0.6, "HISS": 0.53, "r²SCAN": 0.07}, "emitted_light_eV": {"HSE06": 0.96, "DD-r²SCAN": 1.5, "HISS": 1.33, "r²SCAN": 0.49}, "its_width_at_0_K_eV": {"HSE06": 0.65, "DD-r²SCAN": 0.68, "HISS": 0.69}, "absorbed_light_that_frees_the_carrier_eV": {"HSE06": 2.86, "DD-r²SCAN": 3.56, "HISS": 3.31, "r²SCAN": 2.4}, "direct_multiphonon_cross_section_at_300_K_cm²": {"HSE06": 4.1e-19, "DD-r²SCAN": 4.7e-21, "HISS": 2.8e-20, "r²SCAN": 8.7e-18}, "its_range_among_the_hybrids_in_decades": 1.9, "in_HSE06": {"coupling_eV_per_u½Å": 0.0018, "coupling_taken_at": "N_B(+1)", "Sommerfeld_factor_at_300_K": 1.0, "coefficient_at_300_K_cm³_per_s": 3.1e-12, "cross_section_cm²": {"150 K": 4.7e-19, "450 K": 4.6e-19}, "its_activation_energy_near_300_K_eV": 0.0}}, "agreement_between_methods": {"the_level_lies": {"in the gap's lower half": "HSE06, DD-r²SCAN, HISS and r²SCAN"}, "the_electron's_capture_is": {"inverted": "HSE06, DD-r²SCAN, HISS and r²SCAN"}, "the_hole's_capture_is": {"inverted": "HSE06, DD-r²SCAN, HISS and r²SCAN"}, "range_of_λ_among_the_hybrids_as_percent_of_its_mean": 8}, "atoms_in_HSE06": {"orbital_that_takes_the_carrier": "By Löwdin's projections at x = 0.5 and one k-point, which can make like atoms differ, it has 42% on N1 (mostly p), 10% on N4 (mostly p), 10% on N3 (mostly p) and 10% on N2 (mostly p), and 2% on the half of the atoms that is furthest from the defect.", "bonds_and_near_distances_that_change_most_Å_from_+1_to_0": ["N4–N1 1.380 → 1.460", "N3–N1 1.380 → 1.459", "N2–N1 1.380 → 1.459", "B2–N3 1.484 → 1.451", "N2–B1 1.483 → 1.451", "B3–N3 1.483 → 1.452"], "columns": "atom | place at x = 0, in Å from the defect's middle | move to x = 1, in Å | moments at x = 0 and 1, in μB | Bader charges likewise", "nearest_atoms": ["N1 | 0.00 0.00 0.00 | 0.00 0.00 0.41 | 0.41 0.00 | 0.06 0.00", "N2 | 1.20 -0.69 0.00 | 0.01 -0.01 -0.03 | 0.12 0.00 | -1.31 -1.52", "N3 | -1.20 -0.69 0.00 | -0.01 -0.01 -0.03 | 0.12 0.00 | -1.31 -1.52", "N4 | 0.00 1.38 0.00 | 0.00 0.01 -0.03 | 0.12 0.00 | -1.31 -1.52", "B1 | 2.50 0.03 0.00 | -0.02 -0.01 -0.01 | 0.02 0.00 | 2.29 2.28", "B2 | -2.50 0.03 0.00 | 0.02 -0.01 -0.01 | 0.02 0.00 | 2.28 2.28", "B3 | -1.23 -2.17 0.00 | 0.00 0.03 -0.01 | 0.01 0.00 | 2.28 2.28", "N5 | 0.00 -0.02 3.32 | 0.00 0.00 0.12 | 0.00 0.00 | -2.28 -2.28", "B4 | -1.26 -0.74 3.33 | 0.01 0.00 0.06 | 0.00 0.00 | 2.29 2.29"]}, "curves_in_HSE06": {"columns": "x | Q in u½Å | the cell's energy in eV above its own minimum, of N_B(+1) | of N_B(0). Brackets mark a point that the curve leaves out, as one charge's electrons are changing their state there or before it, and a dash one that wasn't obtained.", "points": ["-1.51 | -2.70 | 2.593 | (1.750)", "-1.20 | -2.15 | 1.419 | (1.043)", "-0.95 | -1.70 | 0.744 | (0.786)", "-0.54 | -0.97 | 0.162 | (0.758)", "0.00 | 0.00 | 0.000 | 0.758", "0.25 | 0.45 | 0.027 | 0.590", "0.50 | 0.89 | 0.142 | 0.339", "0.75 | 1.34 | 0.416 | 0.103", "1.00 | 1.79 | 0.903 | 0.000", "1.30 | 2.33 | 1.791 | 0.194", "1.53 | 2.74 | 2.619 | 0.609", "1.79 | 3.21 | (3.685) | 1.391", "2.08 | 3.73 | – | 2.569"]}, "host_crystal": {"primitive_cell_Å": ["2.5040 0.0000 0.0000", "-1.2520 2.1685 0.0000", "0.0000 0.0000 6.6610"], "supercell_matrix": [[-2, 3, -1], [-2, 3, 1], [5, 3, -1]], "nearest_image_Å": 12.8, "means_over_directions_in_r²SCAN": {"optical_permittivity": 3.82, "static_permittivity": 5.16, "mean_longitudinal_optical_phonon_meV": 189}, "masses_of_one_band_and_valley_in_HSE06": {"electron": {"density_of_states": 1.2, "harmonic_mean": 0.63}, "hole": {"density_of_states": 2.4, "harmonic_mean": 1.3}}}, "notes_on_the_results": {"notes_with_values_in_HSE06_unless_they_name_another_method": ["In HSE06, DD-r²SCAN, HISS and r²SCAN the level stops moving along the line before it reaches the conduction band. An excited state, which an extended curve may follow, or other motions could still take it there, so this doesn't show that electrons are captured slowly."]}, "run_times": ["HSE06 relaxation and search for lower electronic states in our DFT code, 3 runs (168 atoms): 15 to 18 s each on one H100.", "HSE06 in our DFT code: both charges' relaxations, the points of both curves, and the searches for lower electronic states (168 atoms): 100 s on one H100.", "HSE06 relaxation of the perfect supercell, and band edges in the primitive cell, in our DFT code (168 atoms): 11 s on one H200.", "HSE06 electron–phonon couplings with the band edges in our DFT code (168 atoms): 169 s on one H100.", "DD-r²SCAN in our DFT code: both charges' relaxations, the points of both curves, and the searches for lower electronic states (168 atoms): 159 s on one H100.", "DD-r²SCAN relaxation of the perfect supercell, and band edges in the primitive cell, in our DFT code (168 atoms): 18 s on one H200.", "HISS in our DFT code: both charges' relaxations, the points of both curves, and the searches for lower electronic states (168 atoms): 138 s on one H100.", "HISS relaxation of the perfect supercell, and band edges in the primitive cell, in our DFT code (168 atoms): 29 s on one H100.", "r²SCAN in our DFT code: both charges' relaxations, the points of both curves, and the searches for lower electronic states (168 atoms): 349 s on 32 vCPUs (AMD EPYC 9755).", "r²SCAN relaxation of the perfect supercell, and band edges in the primitive cell, in our DFT code (168 atoms): 11 s on 32 vCPUs (AMD EPYC)."]}